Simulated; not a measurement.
{"formula": "Cu2MnCl4", "space_group": "Cmmm", "property": "band gap", "method": {"name": "HSE06, without phonons or spin–orbit coupling", "program": "dft", "known_error": "In our tests on 44 magnetic insulators of 3d metals, HSE06 missed the measured gap, mostly an edge of absorption, by 0.7 eV on average, and was usually too wide."}, "notes": ["Whether the gap is direct is judged in the zone of the magnetic cell, which is twice as large as the crystal's primitive cell and folds its bands.", "Excitations within a partly filled d shell can absorb light far below this gap.", "The remaining notes are on the crystal's structure and ground state.", "r²SCAN binds monovalent Cu in halides too weakly against divalent Cu and the metal, by 0.3 to 0.5 eV for each Cu atom in our tests against measurement. So it makes the real CuCl, CuBr and CuI unstable, and halides with less Cu too stable.", "r²SCAN+U can choose the wrong magnetic order, or give one to a crystal that really has none."], "caution": "The crystal's structure or ground state is in some doubt; see the notes after the results.", "values": {"band_gap_eV": 3.29, "gap_type": "indirect", "least_direct_gap_eV": 3.33, "sizes_of_the_largest_moments_within_atomic_spheres_μB": {"Mn": 4.47}}, "structure": {"cell": {"a": 7.096, "b": 10.43, "c": 3.873}, "sites": [["Cu", "4i", 0, 0.1531, 0], ["Mn", "2c", 0.5, 0, 0.5], ["Cl", "4g", 0.2532, 0, 0], ["Cl", "4j", 0, 0.2628, 0.5]], "relaxed_in": "r²SCAN+U (U = 1.7 eV on Mn)", "starting_structure": "a calculated one from the Materials Project"}, "ground_state": {"method": "r²SCAN+U", "program": "dft", "energy_above_hull_meV_per_atom": 51, "band_gap_eV": 1.95, "magnetic_order": "antiferromagnetic"}, "notes_on_the_results": {"notes": ["The remaining notes are on the crystal's structure and ground state.", "The crystal's relaxation moved far from the starting structure.", "The crystal's relaxation began in space group Amm2 with 7 atoms in the primitive cell, and ended within 0.03 Å of the higher symmetry of space group Cmmm."]}, "run_times": {"this_property": ["HSE06 single point with band energies (14 atoms, 30 k-points, bands at 7 k-points, spin-polarised): 44 s on 16 vCPUs (Intel Xeon)."]}}